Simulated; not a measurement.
{"material": "Pm-3m LaB₆(111) on Fm-3m HoTe(100)", "family": "joints between two conductors", "design": {"substrate": "HoTe", "film": "LaB6", "fit": 1}, "method": "One abrupt interface between two stoichiometric slabs in vacuum, at 0 K, with the film strained to the substrate. Indices are on the axes of each space group's standard setting. Each crystal was relaxed beforehand in r²SCAN+rVV10 in VASP. The learned potential PET-MAD ranked its faces and endings, and with D3 chose the arrangement, and but for magnetic metals and some other magnets set the film's thinning and inner displacements and each slab's far face, which DFT holds as they are. r²SCAN+rVV10 in our DFT code (PAW, 480 eV, dipole correction) relaxed up to 6 Å on each side of the interface, and the same atoms of each slab alone, for up to three pairs of endings. The values are those of the pair with the highest work of separation less the cost of its two cuts, which is the potential's less what the bare slabs gain in DFT.", "check_against_measurements": {"summary": "The works were compared with published values for 30 pairs. The 6 pairs of solid elements, whose values rest on estimated surface energies, were 0.27 J/m² off (root mean square), but the 24 of a metal on a carbide, nitride or boride, mostly measured as liquid drops and then raised by 28% (the median by which the solid metals' calculated surface energies exceed their liquids' measured surface tensions), were 1.3 J/m² too high on average, and their differences hardly beat predicting none (1.15 against 1.26 J/m²). The work functions of 41 faces, nearly all of elements, were 0.31 eV off, and 0.11 eV too low on average. Works between other compounds, and the distance, are unchecked. About a fifth of the library was added after this comparison: most of its magnets, ordered alloys and semimetals, every crystal of over 24 atoms, and those with Pr, Nd or a noble gas.", "properties": {"work of separation": {"bar": "missed, with an error in a change of 1.18 J/m², against a bar of 0.45 and 1.44 for predicting no change", "least_change_taken_as_resolved": "1.45 J/m²"}, "contact potential": {"bar": "missed, with an error in a change of 0.41 eV, against a bar of 0.30 and 0.82 for predicting no change", "least_change_taken_as_resolved": "0.45 eV"}}}, "known_limit": "Where our DFT code holds a lanthanide's 4f shell in the core, it uses pslibrary's PAW files with an added f projector. That projector was set by agreement with VASP, so a repeat in VASP isn't wholly independent.", "warnings": ["The 4f electrons of Ho are held in the core, as for a trivalent atom, by pslibrary's PAW files with an added f projector that was set by agreement with VASP.", "Nothing tests how far the two crystals would react in time, or whether this interface could be grown. Other faces, endings or oxygen contents can give very different values."], "caution": "Some of these results are doubtful; see the notes after them.", "substrate": {"formula": "HoTe", "space_group": "Fm-3m", "lattice_lengths_A": [6.089, 6.089, 6.089], "face": "(100)", "cells_in_the_ending": 1, "outer_planes_before_relaxing": "HoTe, HoTe at 3.0 Å", "on_the_relaxed_bare_face": "each element's outermost atom lies at a depth of 0.0 Å for Te and 0.7 Å for Ho", "bare_work_function_eV": 3.32}, "film": {"formula": "LaB6", "space_group": "Pm-3m", "lattice_lengths_A": [4.148, 4.148, 4.148], "face": "(111)", "cells_in_the_ending": 1, "outer_planes_before_relaxing": "B₃, La at 0.5 Å, B₃ at 1.0 Å, B₃ at 2.4 Å", "on_the_relaxed_bare_face": "each element's outermost atom lies at a depth of 0.0 Å for B and 0.4 Å for La", "note": "The lattice lengths are the unstrained crystal's, and the bare levels the strained film's.", "bare_work_function_eV": 3.8}, "fit": "3 cells of LaB₆(111) on 5 of HoTe(100), with [10-1] along [001], in 92.7 Å² and 145 atoms; the film is strained by +3.8% and −0.1% in the plane and −1.2% along its normal", "values": {"work_of_separation_J_per_m2": 1.14, "shortest_distance_across_A": 2.43, "contact_potential_eV": 0.49}, "standard_errors": {}, "definitions": {"work_of_separation_J_per_m2": "The energy to part the interface into two relaxed slabs, with the film still strained.", "shortest_distance_across_A": "The shortest distance between an atom of the substrate and one of the film.", "contact_potential_eV": "The film's work function less the substrate's, on the bare faces that join."}, "search": ["the learned potential PET-MAD, with D3's dispersion, relaxed 32 placings, and has a work of separation of 0.92 J/m² for this one", "HoTe ends, before relaxing and in one cell of its face, in HoTe, HoTe at 3.0 Å", "LaB₆ ends, before relaxing and in one cell of its face, in B₃, La at 0.5 Å, B₃ at 1.0 Å, B₃ at 2.4 Å", "the potential has no spin, and was given Y in place of Ho"], "other_endings": [], "bonding": "shortest distance across 2.43 Å (B–Ho, the film's atom first); contacts within 1.17 times their covalent radii and 0.7 Å of both atoms' shortest: B–Ho 16.2 per nm² at 2.43–3.07 Å, La–Te 3.2 per nm² at 3.56–3.63 Å, La–Ho 1.1 per nm² at 3.84 Å", "structure": {"cell_A": [[4.305, 4.305, 0.0], [-12.916, 8.611, 0.0], [0.0, 0.0, 35.84]], "symbols": "Ho Te Ho Te Ho Te Ho Te Ho Te Ho Te Ho Te Ho Te Ho Te Ho Te Ho Te Ho Te Ho Te Ho Te Ho Te Ho Te Ho Te Ho Te Ho Te Ho Te B B B La B B B B B B La B B B B B B La B B B B B B La B B B B B B La B B B B B B La B B B B B B La B B B B B B La B B B B B B La B B B B B B La B B B B B B La B B B B B B La B B B B B B La B B B B B B La B B B B B B La B B B", "substrate_atoms": 40, "positions_from_the_learned_potential_A": [[-6.45, 10.73, 7.22], [-8.6, 8.58, 6.53], [-8.6, 8.57, 9.63], [-6.45, 10.73, 10.18], [-6.35, 10.84, 13.2], [-8.52, 8.71, 13.0], [-7.82, 9.04, 16.82], [-10.38, 7.04, 16.12], [-2.14, 6.43, 7.22], [-4.3, 4.27, 6.53], [-4.3, 4.27, 9.63], [-2.14, 6.42, 10.18], [-2.3, 6.31, 13.18], [-4.43, 4.16, 13.14], [-4.88, 3.93, 16.74], [-2.31, 5.79, 16.2], [-6.45, 6.43, 7.22], [-4.3, 8.58, 6.53], [-4.3, 8.57, 9.63], [-6.45, 6.42, 10.18], [-6.49, 6.43, 13.18], [-4.32, 8.57, 13.03], [-4.39, 7.61, 17.64], [-6.78, 6.23, 16.16], [-10.75, 10.73, 7.22], [-8.6, 12.88, 6.53], [-8.6, 12.88, 9.63], [-10.75, 10.73, 10.18], [2.18, 2.24, 13.3], [-12.85, 8.65, 12.91], [0.12, 0.25, 15.93], [-10.31, 10.77, 16.29], [-2.14, 2.12, 7.22], [0.01, 4.27, 6.53], [0.01, 4.27, 9.63], [-2.14, 2.12, 10.18], [-2.1, 2.15, 13.26], [-0.0, 4.32, 13.04], [0.12, 3.79, 16.72], [-2.4, 1.99, 16.27], [-9.44, 11.18, 29.31], [-8.42, 7.0, 29.3], [-8.29, 12.33, 29.31], [-6.85, 9.72, 28.91], [-9.91, 9.73, 28.63], [-9.47, 8.05, 28.61], [-11.15, 8.49, 28.62], [-10.46, 7.79, 27.13], [-10.9, 9.48, 27.15], [-9.21, 9.04, 27.14], [-9.25, 12.12, 26.57], [-6.57, 10.73, 26.18], [-6.13, 9.02, 26.18], [-7.85, 9.46, 26.19], [-7.14, 8.76, 24.73], [-7.57, 10.43, 24.74], [-5.86, 10.02, 24.74], [-10.2, 8.78, 24.28], [-7.55, 7.41, 23.79], [-8.55, 11.41, 23.76], [-8.81, 6.14, 23.79], [-9.57, 11.12, 22.33], [-8.55, 7.14, 22.35], [-8.29, 12.39, 22.32], [-6.86, 9.74, 21.85], [-10.02, 9.76, 21.38], [-9.55, 8.07, 21.37], [-11.26, 8.49, 21.35], [-10.52, 7.78, 19.9], [-10.98, 9.48, 19.88], [-9.29, 9.04, 19.91], [-9.41, 12.03, 19.56], [-6.69, 10.65, 19.16], [-6.22, 9.03, 19.02], [-7.85, 9.52, 19.26], [-8.01, 5.44, 29.31], [-2.68, 5.57, 29.3], [-6.85, 6.59, 29.31], [-5.42, 3.97, 28.91], [-4.17, 8.3, 28.63], [-3.73, 6.62, 28.61], [-5.41, 7.05, 28.62], [-4.72, 6.35, 27.13], [-5.16, 8.04, 27.15], [-3.47, 7.6, 27.14], [-7.81, 6.38, 26.57], [-5.14, 4.99, 26.18], [-4.7, 3.28, 26.18], [-2.1, 8.03, 26.19], [-1.4, 7.32, 24.73], [-6.14, 4.69, 24.74], [-4.42, 4.28, 24.74], [-4.46, 7.35, 24.28], [-1.8, 5.96, 23.8], [-7.1, 5.7, 23.78], [-3.07, 4.69, 23.79], [-8.09, 5.44, 22.36], [-2.78, 5.7, 22.37], [-6.82, 6.71, 22.37], [-5.42, 4.03, 21.81], [-4.19, 8.4, 21.46], [-3.73, 6.71, 21.44], [-5.44, 7.14, 21.45], [-4.71, 6.43, 20.0], [-5.19, 8.14, 20.01], [-3.43, 7.72, 20.01], [-7.69, 6.47, 19.6], [-5.1, 5.07, 19.12], [-4.76, 3.44, 19.23], [-2.06, 8.19, 19.1], [-2.27, 4.0, 29.31], [3.06, 4.13, 29.3], [-1.11, 5.15, 29.31], [0.32, 2.54, 28.91], [-2.73, 2.56, 28.63], [2.01, 5.18, 28.61], [0.33, 5.62, 28.62], [1.02, 4.92, 27.13], [0.58, 6.61, 27.15], [-2.03, 1.86, 27.14], [-2.07, 4.94, 26.57], [0.6, 3.56, 26.18], [1.04, 1.84, 26.18], [-0.67, 2.29, 26.19], [0.03, 1.58, 24.73], [-0.39, 3.26, 24.74], [1.32, 2.85, 24.74], [1.28, 5.91, 24.28], [3.93, 4.51, 23.77], [-1.36, 4.25, 23.78], [2.66, 3.25, 23.78], [-2.35, 3.98, 22.36], [2.93, 4.23, 22.34], [-1.08, 5.25, 22.36], [0.29, 2.56, 21.86], [-2.76, 2.61, 21.41], [1.96, 5.22, 21.4], [0.27, 5.67, 21.42], [0.95, 4.96, 19.94], [0.53, 6.66, 19.97], [-2.1, 1.89, 19.93], [-2.16, 4.9, 19.61], [0.49, 3.53, 19.22], [0.88, 1.91, 19.11], [-0.69, 2.35, 19.15]], "relaxed_positions_A": [[-6.45, 10.73, 7.22], [-8.6, 8.58, 6.53], [-8.6, 8.57, 9.63], [-6.45, 10.73, 10.18], [-6.36, 10.82, 13.18], [-8.54, 8.7, 12.93], [-7.74, 9.07, 16.82], [-10.35, 7.06, 16.04], [-2.14, 6.43, 7.22], [-4.3, 4.27, 6.53], [-4.3, 4.27, 9.63], [-2.14, 6.42, 10.18], [-2.24, 6.36, 13.18], [-4.39, 4.21, 13.05], [-4.97, 3.94, 16.77], [-2.33, 5.78, 16.13], [-6.45, 6.43, 7.22], [-4.3, 8.58, 6.53], [-4.3, 8.57, 9.63], [-6.45, 6.42, 10.18], [-6.47, 6.45, 13.16], [-4.31, 8.58, 12.93], [-4.45, 7.47, 17.65], [-6.78, 6.25, 16.08], [-10.75, 10.73, 7.22], [-8.6, 12.88, 6.53], [-8.6, 12.88, 9.63], [-10.75, 10.73, 10.18], [2.18, 2.22, 13.31], [-12.87, 8.66, 12.96], [0.25, 0.4, 16.07], [-10.18, 10.88, 16.26], [-2.14, 2.12, 7.22], [0.01, 4.27, 6.53], [0.01, 4.27, 9.63], [-2.14, 2.12, 10.18], [-2.13, 2.17, 13.26], [0.02, 4.31, 12.98], [0.18, 3.8, 16.71], [-2.4, 2.01, 16.25], [-9.44, 11.13, 29.26], [-8.42, 6.96, 29.26], [-8.28, 12.28, 29.27], [-6.85, 9.67, 28.87], [-9.9, 9.69, 28.58], [-9.46, 8.01, 28.56], [-11.15, 8.44, 28.58], [-10.45, 7.74, 27.09], [-10.89, 9.43, 27.1], [-9.2, 9.0, 27.09], [-9.24, 12.08, 26.52], [-6.57, 10.69, 26.14], [-6.13, 8.98, 26.13], [-7.84, 9.42, 26.14], [-7.14, 8.72, 24.69], [-7.57, 10.39, 24.69], [-5.85, 9.98, 24.69], [-10.2, 8.74, 24.23], [-7.56, 7.37, 23.76], [-8.54, 11.37, 23.73], [-8.81, 6.1, 23.76], [-9.56, 11.09, 22.3], [-8.56, 7.1, 22.32], [-8.28, 12.36, 22.29], [-6.88, 9.69, 21.84], [-10.01, 9.75, 21.35], [-9.54, 8.05, 21.34], [-11.26, 8.48, 21.32], [-10.52, 7.76, 19.87], [-10.99, 9.47, 19.84], [-9.27, 9.03, 19.89], [-9.34, 12.02, 19.55], [-6.67, 10.62, 19.14], [-6.19, 8.98, 18.93], [-7.85, 9.53, 19.2], [-8.0, 5.39, 29.26], [-2.68, 5.52, 29.26], [-6.85, 6.54, 29.27], [-5.41, 3.93, 28.87], [-4.16, 8.25, 28.58], [-3.72, 6.57, 28.56], [-5.41, 7.01, 28.58], [-4.71, 6.31, 27.09], [-5.15, 8.0, 27.1], [-3.46, 7.56, 27.09], [-7.81, 6.34, 26.52], [-5.13, 4.95, 26.14], [-4.69, 3.24, 26.13], [-2.1, 7.98, 26.14], [-1.4, 7.28, 24.69], [-6.13, 4.65, 24.69], [-4.42, 4.24, 24.69], [-4.46, 7.3, 24.23], [-1.8, 5.92, 23.77], [-7.1, 5.65, 23.76], [-3.07, 4.65, 23.76], [-8.1, 5.4, 22.32], [-2.79, 5.66, 22.34], [-6.83, 6.65, 22.32], [-5.44, 4.02, 21.8], [-4.2, 8.36, 21.43], [-3.75, 6.66, 21.43], [-5.47, 7.08, 21.42], [-4.73, 6.36, 20.0], [-5.21, 8.09, 19.99], [-3.45, 7.67, 19.99], [-7.79, 6.38, 19.56], [-5.11, 5.04, 19.04], [-4.8, 3.38, 19.2], [-2.11, 8.11, 19.02], [-2.26, 3.96, 29.26], [3.06, 4.09, 29.26], [-1.11, 5.11, 29.27], [0.33, 2.5, 28.87], [-2.73, 2.51, 28.58], [2.02, 5.14, 28.56], [0.33, 5.57, 28.58], [1.03, 4.87, 27.09], [0.59, 6.56, 27.1], [-2.03, 1.82, 27.09], [-2.07, 4.9, 26.52], [0.61, 3.51, 26.14], [1.05, 1.8, 26.13], [-0.67, 2.24, 26.14], [0.04, 1.54, 24.69], [-0.39, 3.22, 24.69], [1.32, 2.8, 24.69], [1.28, 5.87, 24.23], [3.94, 4.48, 23.74], [-1.36, 4.2, 23.75], [2.66, 3.21, 23.75], [-2.35, 3.94, 22.31], [2.92, 4.21, 22.31], [-1.08, 5.21, 22.33], [0.28, 2.53, 21.84], [-2.76, 2.58, 21.38], [1.96, 5.17, 21.36], [0.26, 5.63, 21.4], [0.93, 4.91, 19.93], [0.51, 6.64, 19.96], [-2.1, 1.86, 19.89], [-2.11, 4.98, 19.59], [0.46, 3.5, 19.15], [0.88, 1.87, 18.99], [-0.71, 2.3, 19.09]], "largest_force_eV_per_A": 0.04}, "notes_on_the_results": {"warnings": ["The joined cell has rearranged, moving an atom of Ho in HoTe by 1.8 Å, and another search could end elsewhere.", "The crystals have begun to react or mix, and the values include that. These atoms have lost at least half of their shortest bonds to their own crystal, and are bonded to the other: 1 Ho of HoTe (from Te to B)."]}, "run_times": ["structure search with the learned potential PET-MAD and D3 (145 atoms): 331 s on 16 vCPUs (AMD EPYC).", "r²SCAN+rVV10 relaxation of a slab in our DFT code, 3 runs (40 to 145 atoms): 42 to 449 s each on 16 vCPUs (AMD EPYC).", "r²SCAN+rVV10 single point of a slab in our DFT code, 3 runs (40 to 145 atoms): 29 to 249 s each on 16 vCPUs (AMD EPYC, Intel Xeon)."]}